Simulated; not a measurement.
{"formula": "PdGeSb", "space_group": "P2_1/c", "property": "electric field gradients and quadrupole couplings", "method": {"name": "r²SCAN", "program": "our DFT code", "known_error": "In our tests on 74 crystals, 83 quadrupole couplings of various elements lay typically 10% from the measured ones, and within 25% four times in five, though small ones can be far off."}, "notes": ["The gradients are for atoms at rest. Vzz is the tensor's principal value of largest size. A coupling is the size of eQVzz/h, for the isotope's tabulated quadrupole moment Q (Stone, IAEA, INDC(NDS)-0833, 2021).", "Spin–orbit coupling is left out, which can move the gradients at and beside Sb. In our tests it moved some heavy elements' by next to nothing, and Bi's in Bi₂Se₃ by over half.", "The gradient at Pd is what is left of large parts that cancel. In our repeats of gradients over 0.3 × 10²¹ V/m² that passed our other checks, our DFT code's and VASP's sizes differed by over a quarter at 3 of 36 sites of Pd and 12 of 55 of Pt."], "caution": "Some of these results are doubtful; see the notes after them.", "structure": {"cell": {"a": 6.629, "b": 6.495, "c": 6.603, "beta": 120.17}, "sites": [["Pd", "4e", 0.2222, 0.0073, 0.0026], ["Ge", "4e", 0.155, 0.1402, 0.3234], ["Sb", "4e", 0.3376, 0.6257, 0.1862]], "relaxed_in": "r²SCAN", "starting_structure": "a calculated one from the Alexandria database"}, "values": {"sites": {"Pd": {"Vzz_1e21_V_per_m2": 2.57, "asymmetry": 0.67, "isotope": "105Pd", "quadrupole_coupling_size_MHz": 41.1, "highest_NQR_line_MHz": 11.5}, "Ge": {"Vzz_1e21_V_per_m2": 12.3, "asymmetry": 0.8, "isotope": "73Ge", "quadrupole_coupling_size_MHz": 58.3, "highest_NQR_line_MHz": 9.19}, "Sb": {"Vzz_1e21_V_per_m2": 7.61, "asymmetry": 0.13, "Vzz_axis": "along a", "isotope": "121Sb", "quadrupole_coupling_size_MHz": 99.9, "highest_NQR_line_MHz": 29.9}}}, "ground_state": {"method": "r²SCAN", "program": "our DFT code", "energy_above_hull_meV_per_atom": 34, "magnetic_order": "none"}, "notes_on_the_results": {"notes": ["Among the atoms of Sb, Vzz lies along 2 different directions.", "By Löwdin's projections, Sb's p orbital along the axis of Vzz holds 1.05 electrons, and the two across it 1.09 each on average. These counts move charge from anions to cations, so they compare only between sites with like neighbours, and to about 0.03 electron. In our tests an imbalance of under 0.2 electron followed the gradient poorly.", "At Pd and Ge, a coarser mesh of k-points may change the gradient by up to a quarter, or by 0.04 × 10²¹ V/m² where it is small.", "Where the asymmetry is near 1, Vzz's sign and axis say little."]}, "run_times": {"this_property": ["Our DFT code, r²SCAN single point with electric field gradients, 2 runs (12 atoms): 13 s (420 k-points) and 26 s (768 k-points) on 16 vCPUs (AMD EPYC).", "Our DFT code, r²SCAN single point (12 atoms, 420 k-points): 27 s on 16 vCPUs (AMD EPYC).", "Together these used 18 vCPU-minutes."]}}